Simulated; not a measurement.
{"formula": "Sr2LaGaO5", "space_group": "Fmmm", "property": "band gap under pressure", "method": {"name": "r²SCAN, from cells of slightly less and more volume with the shape and atoms relaxed, at 0 K", "program": "dft", "known_error": "In our tests of r²SCAN on nine mostly stiff crystals without moments, the gap's dE/d ln V was on average 1.0 eV from the measured one and its dE/dP 7 meV per GPa, though a soft crystal's error per GPa can be many times that."}, "notes": ["The remaining notes are on the crystal's structure and ground state.", "The gap in r²SCAN is typically 20 to 30% too narrow, by our tests."], "caution": "Some of these results are doubtful; see the notes after them.", "values": {"gap_slope_with_pressure_meV_per_GPa": -15.7, "gap_slope_with_log_volume_eV": 1.67, "least_direct_gap_slope_with_log_volume_eV": null, "hydrostatic_bulk_modulus_GPa": 106}, "structure": {"cell": {"a": 9.583, "b": 9.702, "c": 11.353}, "sites": [["Sr", "8f", 0.25, 0.25, 0.25], ["Sr", "8g", 0.1734, 0, 0], ["La", "8h", 0, 0.3208, 0], ["Ga", "8i", 0, 0, 0.2486], ["O", "8e", 0.25, 0.25, 0], ["O", "16m", 0, 0.1474, 0.1463], ["O", "16n", 0.1429, 0, 0.356]], "relaxed_in": "r²SCAN", "starting_structure": "a calculated one from the Materials Project"}, "ground_state": {"method": "r²SCAN", "program": "dft", "energy_above_hull_meV_per_atom": 4, "band_gap_eV": 3.96, "magnetic_order": "none"}, "notes_on_the_results": {"notes": ["With 2% less and more volume (steps of 0.02 in ln V), and the shape and atoms relaxed, the pressure changes by +2.22 and −2.04 GPa, which is a bulk modulus of 106 GPa. Each 1% of volume changes a by 0.45%, b by 0.33% and c by 0.22%.", "The r²SCAN gap changes by −35 meV when squeezed and by +32 meV when stretched, so dE/d ln V is 1.67 eV and dE/dP is −15.7 meV per GPa.", "The least direct gap changes by −32 meV when squeezed and by +7 meV when stretched. Those make no single slope. The squeezed side alone gives a dE/d ln V of 1.60 eV and the stretched side 0.36, and neither counts as a result."]}, "run_times": {"this_property": ["r²SCAN relaxation in a fixed cell, 6 runs (18 atoms, 144 k-points): from 12 s (2 steps) to 20 s (5 steps) on 16 vCPUs (AMD EPYC), summing to 96 s.", "r²SCAN single point with band energies (18 atoms, 32 k-points, bands at 41 k-points): 19 s on 4 vCPUs (AMD EPYC).", "r²SCAN single point with band energies, 2 runs (18 atoms, 32 k-points): 11 s (bands at 46 k-points) and 11 s (bands at 42 k-points) on 16 vCPUs (AMD EPYC).", "Together these used 33 vCPU-minutes."]}}